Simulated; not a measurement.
{"formula": "BiFeSbO6", "space_group": "P312", "property": "magnetic ground state among collinear orders", "method": {"name": "r²SCAN+U (U = 2.5 eV on Fe)", "program": "dft", "known_error": "On oxides and halides with a U in our tests, it told rightly whether a magnet has a net moment or is an antiferromagnet in 158 of 184, missed measured ordered moments by 0.3 μB on average, and gave an order to 10 of 11 that really have none. Its competing phases and elements may have used one too. Put on one zero, their energies agreed within 0.13 meV per atom in nine of ten, but about one magnetic run in fifty ended in another state."}, "notes": ["The moments are spins alone, and a site's is that within a sphere whose radius is about 0.4 of its atom's shortest bond.", "The values with spin–orbit coupling rest on a further run, with no atom moved and the spins started along c. All the others leave it out.", "Moments that are too large can reverse the polarisation's sign, as they do in iron."], "caution": "Some of these results are doubtful; see the notes after them.", "structure": {"cell": {"a": 5.22, "c": 4.781}, "sites": [["Bi", "1a", 0, 0, 0], ["Fe", "1d", "1/3", "2/3", 0.5], ["Sb", "1f", "2/3", "1/3", 0.5], ["O", "6l", 0.3602, 0.0009, 0.2751]], "relaxed_in": "r²SCAN+U (U = 2.5 eV on Fe)", "starting_structure": "a calculated one, made by putting other elements into a structure from the Materials Project or the Crystallography Open Database and relaxing it with the learned potential PET-OMat"}, "values": {"magnetic_order": "ferromagnetic", "kind_of_order_is_decided_in_this_method": true, "net_moment_μB_per_formula_unit": 4.25, "magnetisation_T": 0.44, "site_moments_μB": {"Bi": -0.06, "Fe": 3.89}, "spin_polarisation_at_fermi_level_percent": -33, "with_spin_orbit": {"sizes_of_spin_moments_μB": {"Fe": 3.89}, "net_spin_moment_μB_per_formula_unit": 4.28}, "without_it_on_the_same_k_points": {"sizes_of_spin_moments_μB": {"Fe": 3.89}, "net_spin_moment_μB_per_formula_unit": 4.28}, "list_of_orders": [{"order": "parallel spins", "energy_meV_per_magnetic_atom": 0}, {"order": "spins opposed in none of the Fe–Fe pairs at 4.78 Å and 1/3 at 5.22 Å", "energy_meV_per_magnetic_atom": 13.8}, {"order": "spins opposed in half of the Fe–Fe pairs at 4.78 Å and 2/3 at 5.22 Å", "energy_meV_per_magnetic_atom": 26}, {"order": "spins opposed in none of the Fe–Fe pairs at 4.78 Å and 2/3 at 5.22 Å", "energy_meV_per_magnetic_atom": 31}, {"order": "spins opposed in all of the Fe–Fe pairs at 4.78 Å and 2/3 at 5.22 Å", "energy_meV_per_magnetic_atom": 46}]}, "ground_state": {"method": "r²SCAN+U", "program": "dft", "energy_above_hull_meV_per_atom": 62}, "notes_on_the_results": {"notes": ["By their coarse meshes of k-points, the list's energies can be several meV off.", "The polarisation is averaged over about 0.1 eV, and is negative since it favours the minority spin.", "This is the lowest state found from seven collinear starts. The list's distances and energies, per Fe, are from rougher runs with fewer k-points, on the structure relaxed from parallel spins. With the two compared states relaxed and with the full k-points, the best other state lies 10.3 meV per Fe higher. The best other state turns over less often than the simplest orders do, as with two layers up and two down. Against parallel spins, one of the simplest lies at +32 meV per Fe with the full k-points, and any that had only a rougher run may lie lower. The list leaves out further states, from +49 up.", "The electrons with a U may settle in several states, and this is the lowest that a search found in this cell.", "The crystal comes out as a metal with its U, which suits insulators: a U favours moments, and an order of charges or orbitals that would open a gap can be missed."]}}